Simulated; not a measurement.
{"formula": "Ba2SrGaO", "space_group": "P4/mmm", "property": "magnetic ground state among collinear orders", "method": {"name": "r²SCAN+rVV10", "program": "dft", "known_error": "On metals with no moment on V to Ni or in an f shell in our tests, it told rightly whether a magnet has a net moment or is an antiferromagnet in 4 of 7, gave moments to 7 of 18 that have no magnetic order, and made weak magnets' moments several times too large. Its competing phases and elements may have used any of our builds. Put on one zero, their energies agreed within 0.13 meV per atom in nine of ten, but about one magnetic run in fifty ended in another state."}, "notes": ["The moments are spins alone, and a site's is that within a sphere whose radius is about 0.4 of its atom's shortest bond.", "r²SCAN+rVV10 can give a metal moments that are too large, or that the real one lacks, and can choose the wrong order."], "caution": "Some of these results are doubtful; see the notes after them.", "values": {"magnetic_order": "antiferromagnetic", "kind_of_order_is_decided_in_this_method": true, "net_moment_μB_per_formula_unit": 0.0, "site_moments_μB": {"Ga": [0.27, -0.27]}, "list_of_orders": [{"order": "the ground state's order (spins opposed in all of the Ga–Ga pairs at 5.02 Å and none at 5.45 Å)", "energy_meV_per_magnetic_atom": -28}, {"order": "spins opposed in all of the Ga–Ga pairs at 5.02 Å and all at 5.45 Å", "energy_meV_per_magnetic_atom": -10.8}, {"order": "spins opposed in all of the Ga–Ga pairs at 5.02 Å and half at 5.45 Å", "energy_meV_per_magnetic_atom": -5.2}, {"order": "spins opposed in none of the Ga–Ga pairs at 5.02 Å and half at 5.45 Å", "energy_meV_per_magnetic_atom": -3.7}, {"order": "parallel spins", "energy_meV_per_magnetic_atom": 0}]}, "structure": {"cell": {"a": 5.475, "c": 4.986}, "sites": [["Ba", "2e", 0, 0.5, 0.5], ["Sr", "1a", 0, 0, 0], ["Ga", "1c", 0.5, 0.5, 0], ["O", "1b", 0, 0, 0.5]], "relaxed_in": "r²SCAN+rVV10", "starting_structure": "a calculated one from the Alexandria database"}, "ground_state": {"method": "r²SCAN+rVV10", "program": "dft", "energy_above_hull_meV_per_atom": 70}, "notes_on_the_results": {"notes": ["By their coarse meshes of k-points, the list's energies can be several meV off.", "Spins are opposed in all of the Ga–Ga pairs at 4.99 Å and in none at 5.48 Å. The spins form alternating (001) layers, 5.0 Å apart.", "This is the lowest state found from seven collinear starts. The list's distances and energies, per Ga, are from rougher runs with fewer k-points, on the structure relaxed from parallel spins. With the two compared states relaxed and with the full k-points, this state lies 38 meV per Ga below parallel spins. The list leaves out further states, from +1.1 up."]}}